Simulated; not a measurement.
{"formula": "Cu2NiGeSe4", "space_group": "C2", "property": "altermagnetism and spin splitting", "method": {"name": "r²SCAN", "program": "dft", "known_error": "Its classing of a given order agreed with a second analysis for all 137 antiferromagnets in our tests, so it is as sure as the calculated order and structure."}, "notes": ["The remaining notes are on the crystal's structure and ground state.", "r²SCAN can give a metal moments that are too large, or that the real one lacks, and can choose the wrong order."], "caution": "The crystal's structure or ground state is in some doubt; see the notes after the results.", "values": {"is_altermagnet": false, "largest_spin_moment_within_a_sphere_μB": 1.18}, "structure": {"cell": {"a": 12.202, "b": 5.554, "c": 11.125, "beta": 116.73}, "sites": [["Cu", "4c", 0.2492, 0, 0.1273], ["Cu", "4c", 0.2493, 0.4982, 0.3752], ["Ni", "4c", 0.012, 0.0039, 0.7569], ["Ge", "2a", 0, 0.5159, 0], ["Ge", "2b", 0, 0.4862, 0.5], ["Se", "4c", 0.1254, 0.2358, 0.4334], ["Se", "4c", 0.1247, 0.7453, 0.6851], ["Se", "4c", 0.125, 0.7587, 0.1941], ["Se", "4c", 0.1284, 0.2589, 0.9431]], "relaxed_in": "r²SCAN", "starting_structure": "a calculated one from the Alexandria database"}, "ground_state": {"method": "r²SCAN", "program": "dft", "energy_above_hull_meV_per_atom": 30, "magnetic_order": "antiferromagnetic"}, "notes_on_the_results": {"notes": ["In the calculated order, spins are parallel out to 5.55 Å, and opposed in all of the Ni–Ni pairs at 5.59 Å and in all at 6.51 Å. The real crystal's pattern can be another.", "It isn't an altermagnet, since a translation takes one spin's atoms to the other's, which makes the two spins' bands the same at every k-point. None of the orders that were searched is one.", "The remaining notes are on the crystal's structure and ground state.", "The crystal's relaxation began in space group I-42m with 8 atoms in the primitive cell, and didn't keep that symmetry.", "The ground state's bands, in r²SCAN, touch or overlap only slightly, and that functional can close a real gap."]}}